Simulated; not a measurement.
{"formula": "SrPd3Al5", "space_group": "Cmcm", "property": "orbital make-up of the electronic states", "method": {"name": "r²SCAN, with Löwdin's projections of the states", "program": "our DFT code", "known_error": "In our tests on 61 crystals, our DFT code and VASP agreed within 0.05 eV on a centre and 1 point on a share nine times in ten, but another choice of orbitals often changes a share by 10 to 60% of itself, and typically moves a centre by 0.1 eV, or by 0.3 for an early metal's d and 0.7 for a metal's p."}, "notes": ["Our DFT code projects the states on free atoms' orbitals, made orthogonal by Löwdin's method, and our own script averages over energy, so counts and shares are approximate.", "A shell's centre is the mean energy of the middle 80% of its filled states, over all its element's atoms, and its marks are the means around their 10% and 90% points. Its count includes its share of the bonds, so a formally empty shell has one too.", "Energies are from the Fermi level, and states are counted down to −12 eV, or −17 for Al 3p. A shell may have gaps between its marks, so its centre is a mean and needn't be a level. Weight in a distant band can pull a mark far out, and the centre too.", "Densities of states are of both spins, and are converged to about 5%, except beside narrow peaks and in dips. Those at the Fermi level are averaged over about 0.1 eV, so beside a steep edge they take in its tail.", "The rest of the states lies in shells that aren't named, such as most elements' outer s, or in no orbital, as between the atoms. Most metals' empty p shells aren't projected on, so their neighbours' counts and shares take in part of that weight.", "The empty d shell of Sr is projected on for the shares, and not for the counts.", "The d shell of Sr is wide enough to take in part of the neighbours' states, so its weight at the Fermi level can be too high."], "structure": {"cell": {"a": 4.138, "b": 12.869, "c": 12.722}, "sites": [["Sr", "4c", 0, 0.1598, 0.25], ["Pd", "4c", 0, 0.8748, 0.25], ["Pd", "8f", 0, 0.3925, 0.5405], ["Al", "4a", 0, 0, 0], ["Al", "8f", 0, 0.2011, 0.5594], ["Al", "8f", 0, 0.4374, 0.1485]], "relaxed_in": "r²SCAN", "starting_structure": "a calculated one from the Alexandria database"}, "values": {"filled_shells": {"Pd 4d": {"electrons_per_atom": 9.4, "centre_eV": -3.95, "lower_mark_eV": -5.5, "upper_mark_eV": -2.5}, "Al 3p": {"electrons_per_atom": 2.3, "centre_eV": -3.37, "lower_mark_eV": -7.3, "upper_mark_eV": -0.5}}, "states_at_the_fermi_level_per_eV_per_atom": 0.37, "mean_states_per_eV_per_atom_in_ranges_from_the_fermi_level": {"−1.5 to 0 eV": 0.41, "−0.3 to 0 eV": 0.38, "0 to 0.3 eV": 0.35, "0 to 1.5 eV": 0.3}, "shares_at_the_fermi_level_percent": {"Al 3p": 53, "Pd 4d": 15, "Sr 4d": 14, "the rest": 18}, "states_at_the_fermi_level_per_eV_per_atom_of_its_element": {"Sr 4d": 0.46, "Pd 4d": 0.17, "Al 3p": 0.35}}, "ground_state": {"method": "r²SCAN", "program": "our DFT code", "energy_above_hull_meV_per_atom": 29, "magnetic_order": "none"}, "notes_on_the_results": {"notes": ["Within 1.5 eV of the Fermi level the density of states, per eV and atom and averaged over about 0.1 eV, is highest (0.46) at −0.80 eV. Within 1.5 eV of the Fermi level it is lowest (0.19) at the upper end of that range."]}, "run_times": {"this_property": ["Our DFT code, r²SCAN single point with density of states, 2 runs (18 atoms, 243 k-points, 1,734-point k-mesh for the density of states): 62 to 72 s each on 16 vCPUs (AMD EPYC).", "Of these, the runs added for the analysis of the shells (methods run: r²SCAN) used 17 vCPU-minutes.", "Of these, the runs added for the analysis of the Fermi level (methods run: r²SCAN) used 19 vCPU-minutes.", "A calculation may also rest on runs that weren't added for it."]}}